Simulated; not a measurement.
{"formula": "CsBaLaCl6", "space_group": "P-31c", "property": "effective masses", "method": {"name": "r²SCAN+rVV10 without spin–orbit coupling or phonons, as the bare bands' conductivity masses, averaged over each edge's carriers at 300 K", "program": "The DFT code and BoltzTraP2 26.3.1"}, "notes": ["A carrier's mass is the harmonic mean over directions.", "The distance to the next band is the least at one k-point, among the states within 0.1 eV of the edge.", "A density-of-states mass gives the effective density of states at 300 K, and can lie under the conductivity mass where a band isn't parabolic.", "Values are capped at 50 mₑ. A heavier mass is only rough, and the interpolation's noise can make it far too light.", "Coordinates of k are in the reciprocal axes of the conventional cell.", "The remaining notes are on the crystal's structure and ground state.", "The gap of a halide in r²SCAN+rVV10 is typically 25 to 35% too narrow, by our tests."], "caution": "Some of these results are doubtful; see the notes after them.", "structure": {"cell": {"a": 7.902, "c": 13.041}, "sites": [["Cs", "2b", 0, 0, 0], ["Ba", "2c", "1/3", "2/3", 0.25], ["La", "2d", "2/3", "1/3", 0.25], ["Cl", "12i", 0.0251, 0.3887, 0.6311]], "relaxed_in": "r²SCAN+rVV10", "starting_structure": "a calculated one from the Alexandria database"}, "values": {"electron_mass_mₑ": "over 50", "electron_masses_by_direction_mₑ": {"in the ab plane": "over 50", "along c": "over 50"}, "electron_density_of_states_mass_mₑ": 36, "effective_density_of_conduction_states_at_300_K_per_cm3": 5.4e+21, "conduction_bottom_at": "M", "distance_to_the_next_conduction_band_eV": 0.0, "hole_mass_mₑ": 12, "hole_masses_by_direction_mₑ": {"in the ab plane": 18, "along c": 7.0}, "hole_density_of_states_mass_mₑ": 20, "effective_density_of_valence_states_at_300_K_per_cm3": 2.2e+21, "valence_top_at": "near k = (0.55, −0.24, 0.35)", "distance_to_the_next_valence_band_eV": 0.0}, "ground_state": {"method": "r²SCAN+rVV10", "program": "dft", "energy_above_hull_meV_per_atom": 125, "magnetic_order": "none"}, "notes_on_the_results": {"notes": ["The conduction band comes within 0.02 eV of its bottom at a point near k = (0.55, −0.24, 0.35) too.", "Electrons, whose edge lies at M: 480 mₑ in the ab plane and 1900 along c, with a harmonic mean of 640. Their band comes within 0.02 eV of that edge at a point near k = (0.55, −0.24, 0.35), where the gap counts as direct. Their density-of-states mass, with all bands and valleys, is 35.9 mₑ. At the edge's own wavevector, the next band lies 0.01 eV higher. Among the states within 0.1 eV of the edge, that vertical distance falls to zero.", "HSE06 puts a band edge in another valley, so the masses may differ from these."], "on_the_method": {"known_error": "We have no test on bands as narrow as its electrons' and holes', whose masses depend strongly on the functional, and whose real carriers often hop as small polarons."}}, "run_times": {"this_property": ["r²SCAN+rVV10 single point with band energies, 6 runs (18 atoms, 18 k-points): from 12 s (bands at 123 k-points) to 75 s (bands at 320 k-points) on 16 vCPUs, summing to 3.8 min.", "r²SCAN+rVV10 single point with band energies (18 atoms, 18 k-points, bands at 2 k-points): 18 s on 4 vCPUs (Intel Xeon).", "BoltzTraP2, band interpolation and Boltzmann transport (18 atoms, 30 bands, 230 irreducible k-points): 18 s on 4 vCPUs (AMD EPYC).", "Together these used 64 vCPU-minutes."]}}